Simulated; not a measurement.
{"formula": "V2Ru3Si2", "space_group": "R3m", "property": "plasma frequency and Fermi velocity", "method": {"name": "r²SCAN", "program": "The DFT code and BoltzTraP2 26.3.1", "known_error": "In our tests on 28 metals, its plasma frequencies missed the measured ones by 13% in the median and were mostly too high, most of all in the magnets Fe and FeSn, at 1.7 and 2.6 times the measured."}, "notes": ["BoltzTraP2 interpolated the bands from 663 irreducible k-points. The sums over the Fermi surface are at 300 K, without spin–orbit coupling. The plasma frequency is Drude's, unscreened. All electrons are taken to have one mean free path λ, which isn't calculated. Correlations that make electrons heavier are left out."], "caution": "Some of these results are doubtful; see the notes after them.", "structure": {"cell": {"a": 4.103, "c": 19.985}, "sites": [["V", "3a", 0, 0, 0], ["V", "3a", 0, 0, 0.4884], ["Ru", "3a", 0, 0, 0.1198], ["Ru", "3a", 0, 0, 0.6185], ["Ru", "3a", 0, 0, 0.8696], ["Si", "3a", 0, 0, 0.2515], ["Si", "3a", 0, 0, 0.74]], "relaxed_in": "r²SCAN", "starting_structure": "a calculated one from the Open Quantum Materials Database"}, "values": {"plasma_frequency_eV": 0.31, "rms_fermi_velocity_1e5_m_per_s": 1.62, "resistivity_times_mean_free_path_1e-16_ohm_m2": 878, "lowest_plasma_frequency_eV": 0.28, "highest_plasma_frequency_eV": 0.33, "resistivity_times_mean_free_path_along_best_axis_1e-16_ohm_m2": 774, "resistivity_times_mean_free_path_along_worst_axis_1e-16_ohm_m2": null}, "ground_state": {"method": "r²SCAN", "program": "dft", "energy_above_hull_meV_per_atom": 49, "magnetic_order": "none"}, "notes_on_the_results": {"notes": ["The plasma frequency is 0.33 eV in the ab plane and 0.28 along c, with a root mean square of 0.31. On their own k-mesh, these sums have 0.020 states per eV and atom at the Fermi level.", "The resistivity times λ is 774 × 10⁻¹⁶ Ω m² in the ab plane and 1200 along c, with a harmonic mean of 878. A product of over 999 isn't given as a value, since it is only rough, and the k-mesh's noise can make it far too low.", "In this method it has few carriers, whose number rests on a slight overlap of the bands, so these figures are only rough.", "The remaining notes are on the crystal's structure and ground state.", "The ground state's bands, in r²SCAN, touch or overlap only slightly, and that functional can close a real gap."]}, "run_times": {"this_property": ["r²SCAN single point with band energies, 2 runs (7 atoms, 500 k-points): 15 s (bands at 98 k-points) and 19 s (bands at 213 k-points) on 4 vCPUs (AMD EPYC).", "r²SCAN single point with band energies, 3 runs (7 atoms, 500 k-points): from 12 s (bands at 320 k-points) to 16 s (bands at 663 k-points) on 16 vCPUs (AMD EPYC), summing to 41 s.", "BoltzTraP2, band interpolation and Boltzmann transport, 3 runs (7 atoms, 4 bands): from 3 s (98 irreducible k-points) to 5 s (663 irreducible k-points) on 4 vCPUs (AMD EPYC), summing to 11 s.", "Together these used 14 vCPU-minutes."]}}